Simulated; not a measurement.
{"material": "amorphous SiO₂/largely crystalline HfO₂ with an oxide layer of Hg", "family": "dipole layers between amorphous silica and largely crystalline hafnia", "design": {"dopant": "Hg", "codopant": null, "share": 50}, "added_cations_1e14_per_cm2": {"Hg": 7.26}, "method": "Learned potentials made this structure. NEP89 quenched the two films, and PET-MAD relaxed them, and then, with every mass set to 25 u, melted the middle of the stack at 5000 K, held it at 3200 K for 4.5 ps, cooled it to 1400 K in 9 ps and then to 100 K, and relaxed it. r²SCAN at 500 eV (PAW, Γ point, dipole correction) then relaxed it for up to 12 steps, towards 0.12 eV/Å. Atoms tagged 0 stayed where the potentials put them, and those tagged 2 moved as one body. The undoped stacks' and crystalline oxides' values were calculated beforehand in the DFT code, with the same PAW files. A threshold shift is the vacuum step of a blank, which is the same stack with a layer of HfO₂, less this stack's.", "check_against_measurements": "This method missed its check: for six elements, differences between mean shifts were 0.32 V off, where 0.25 was allowed and predicting no change gives 0.44. That supports a large change's direction, and not its size. The other quantities are unchecked. No measured shift was compared for Hg.", "limits": "There is no silicon channel, gate metal or fixed charge, and the layer was put at the interface by hand. The potentials have no explicit long-range electrostatics. PET-MAD's energies favour large dipoles more than r²SCAN's do, so it probably exaggerates differences between layers. The slab's free faces can set its gap. The melt's height is fixed by an assumed volume for each oxide, which the added thickness mostly repeats.", "note": "This is one small glass. Its step scatters from glass to glass by 0.6 to 1.2 V, depending on the layer, so only the mean of many is a prediction. A state's shares are as the DFT code divides it among the atoms, and another division would give other shares.", "zero_of_the_shifts": "The blank only adds HfO₂ to HfO₂, which should shift nothing, yet its vacuum step lies 0.26 ± 0.05 V from that of the stack with no layer, for an unknown cause. So the zero of these shifts is unsure by about that much, and those from the blank were mostly more negative than the measured ones.", "r2SCAN": {"vacuum_step_hafnia_less_silica_eV": -2.283, "slab_gap_eV": 0.842, "highest_filled_state_shares": {"O": 0.8, "Si": 0.04, "Hf": 0.0, "Hg": 0.16}, "lowest_empty_state_shares": {"O": 0.47, "Si": 0.02, "Hf": 0.02, "Hg": 0.49}, "threshold_shift_V": -0.102, "largest_force_left_eV_per_angstrom": 1.121, "dopants": {"Hg": {"effective_coordination_number": 2.69, "oxygen_bond_angstrom": 2.12, "share_of_its_oxygens_on_Si": 0.75, "share_of_its_oxygens_on_Hf": 0.38}}, "Si_O_Si_bridges": 38, "oxygens_on_one_Si": 21, "O_O_bonds": 0}, "structure_from_the_learned_potentials": {"cell_angstrom": [10.5, 10.5, 29.0], "elements": "O Si Si Si O O O Si O O O Si Si O Si O Si Si Si O Si O O Si O O O Si Si O O O O O Si O O Si O O Si O O O O Si O O Si O O O O Si O Si O O O Si Si O O Si O O O O O O O O Hf O O Hf O O O O Hf O O Hf Hf O Hf O O O Hf O Hf O O O O O Hf O Hf O O O Hf O O Hf O O Hf Hf O O Hf O O O O Hf Hf O O O O Hf O Hf O O Hf O O O Hf O O O Hf O Hf O O Hf O O Hg Hg Hg O O Hg O Hg O O Hg Hg Hg O", "tags": "1110001111100100011011100101100111000101100000110010101100000111001000012121221112122112221111122121211122121111212222112211112222121122222211211111111111111111", "positions_angstrom": [[0.309, 2.117, 16.288], [3.989, 3.88, 11.578], [6.337, 7.455, 9.208], [1.159, 3.825, 6.013], [6.919, 7.622, 6.029], [6.469, 1.469, 6.25], [5.328, 3.493, 12.294], [6.752, 6.823, 12.074], [7.537, 8.202, 12.352], [7.524, 0.018, 11.211], [5.276, 6.988, 12.703], [8.874, 3.632, 6.339], [10.361, 4.846, 8.514], [7.565, 1.876, 20.175], [3.841, 4.795, 5.817], [1.033, 4.197, 7.6], [7.846, 0.888, 6.928], [7.16, 1.052, 9.981], [4.654, 10.01, 9.952], [4.77, 3.497, 5.418], [4.118, 6.789, 16.106], [10.491, 0.913, 10.446], [1.669, 10.192, 12.949], [8.081, 8.376, 6.913], [1.217, 0.791, 8.25], [8.549, 10.242, 13.68], [1.856, 8.238, 7.431], [5.331, 1.424, 18.466], [0.716, 10.337, 9.5], [8.982, 2.022, 6.632], [10.392, 9.069, 8.883], [4.05, 4.013, 9.909], [3.469, 6.649, 14.595], [9.11, 3.658, 14.757], [2.26, 1.358, 7.147], [3.602, 4.779, 7.416], [3.718, 9.927, 8.641], [7.341, 9.787, 12.661], [2.317, 4.683, 5.225], [7.58, 5.6, 12.738], [0.146, 3.488, 15.41], [7.567, 8.204, 8.472], [1.594, 2.268, 5.999], [10.159, 4.002, 5.387], [4.715, 6.122, 5.495], [6.066, 3.047, 6.301], [5.466, 8.61, 9.915], [5.549, 0.842, 9.818], [0.318, 7.854, 7.906], [0.245, 6.421, 8.68], [1.719, 9.432, 10.422], [8.157, 9.908, 6.372], [7.493, 3.903, 17.84], [4.162, 3.597, 8.359], [0.166, 8.877, 16.483], [3.709, 6.67, 12.967], [7.372, 3.883, 5.777], [3.384, 2.216, 7.96], [7.768, 0.681, 8.513], [3.17, 9.232, 7.264], [5.41, 7.195, 6.505], [10.155, 4.21, 9.968], [6.73, 6.497, 10.452], [2.513, 9.394, 11.839], [5.585, 6.609, 8.02], [2.811, 0.039, 6.371], [3.926, 10.074, 11.389], [9.612, 7.793, 6.786], [8.996, 4.578, 7.661], [4.389, 8.449, 6.573], [5.712, 3.369, 7.873], [2.795, 7.868, 12.352], [4.276, 0.024, 23.347], [5.966, 10.083, 13.43], [5.748, 0.025, 21.962], [3.179, 10.349, 19.561], [2.983, 8.781, 23.719], [8.268, 7.023, 21.767], [5.791, 1.698, 15.688], [4.394, 0.297, 17.718], [0.849, 1.792, 18.198], [8.271, 3.524, 21.768], [1.768, 10.423, 18.12], [4.276, 3.524, 23.349], [6.86, 5.277, 22.253], [6.876, 8.841, 20.125], [5.897, 5.055, 18.107], [5.743, 7.025, 21.959], [0.177, 1.774, 23.77], [0.176, 8.775, 23.772], [3.383, 3.446, 19.648], [9.399, 5.626, 19.196], [8.346, 3.704, 19.602], [5.249, 5.631, 16.318], [1.886, 5.159, 20.079], [3.022, 0.025, 21.761], [5.424, 8.773, 23.775], [4.518, 1.466, 19.927], [9.528, 3.524, 23.35], [7.039, 5.253, 20.128], [1.609, 5.279, 22.248], [10.198, 3.265, 18.984], [7.734, 2.498, 10.249], [5.054, 3.031, 18.233], [1.613, 1.776, 22.246], [0.492, 7.028, 21.957], [8.549, 8.702, 18.144], [6.863, 1.774, 22.255], [1.866, 8.809, 20.12], [9.881, 0.513, 18.786], [5.306, 10.354, 15.253], [8.221, 7.221, 19.623], [5.748, 3.525, 21.962], [6.625, 6.986, 18.222], [1.612, 8.777, 22.245], [0.497, 0.026, 21.956], [0.174, 5.276, 23.772], [5.421, 5.276, 23.775], [9.586, 8.722, 20.246], [0.644, 5.059, 18.333], [9.526, 7.025, 23.349], [8.274, 0.018, 21.769], [6.655, 0.437, 18.45], [6.839, 9.556, 16.25], [4.248, 8.592, 19.184], [8.234, 10.43, 19.699], [3.02, 3.527, 21.765], [9.531, 0.022, 23.348], [8.234, 5.277, 23.723], [8.237, 1.777, 23.724], [0.232, 8.988, 18.554], [2.98, 5.281, 23.718], [0.988, 7.073, 18.551], [4.693, 8.33, 16.279], [6.861, 8.775, 22.252], [3.016, 7.034, 21.763], [0.495, 3.527, 21.957], [2.984, 1.778, 23.718], [4.273, 7.026, 23.347], [5.424, 1.774, 23.775], [2.92, 6.974, 19.387], [1.954, 1.74, 20.066], [8.234, 8.774, 23.725], [5.983, 8.888, 17.964], [3.116, 6.615, 17.379], [0.289, 4.786, 16.393], [10.04, 0.269, 12.363], [7.456, 2.632, 15.275], [2.466, 1.891, 14.073], [4.315, 5.282, 19.431], [2.824, 2.726, 11.825], [7.478, 3.922, 11.576], [3.352, 0.195, 14.903], [8.662, 5.956, 14.848], [1.154, 3.484, 14.144], [2.151, 3.46, 18.088], [1.139, 3.34, 10.934], [8.637, 8.435, 15.615], [1.725, 9.61, 15.489], [3.348, 5.301, 12.172]]}, "structure_after_r2SCAN": {"cell_angstrom": [10.5, 10.5, 29.0], "elements": "O Si Si Si O O O Si O O O Si Si O Si O Si Si Si O Si O O Si O O O Si Si O O O O O Si O O Si O O Si O O O O Si O O Si O O O O Si O Si O O O Si Si O O Si O O O O O O O O Hf O O Hf O O O O Hf O O Hf Hf O Hf O O O Hf O Hf O O O O O Hf O Hf O O O Hf O O Hf O O Hf Hf O O Hf O O O O Hf Hf O O O O Hf O Hf O O Hf O O O Hf O O O Hf O Hf O O Hf O O Hg Hg Hg O O Hg O Hg O O Hg Hg Hg O", "tags": "1110001111100100011011100101100111000101100000110010101100000111001000012121221112122112221111122121211122121111212222112211112222121122222211211111111111111111", "positions_angstrom": [[0.179, 1.778, 15.786], [4.043, 3.852, 11.51], [6.352, 7.441, 9.214], [1.159, 3.825, 6.013], [6.919, 7.622, 6.029], [6.469, 1.469, 6.25], [5.32, 3.544, 12.367], [6.793, 6.822, 12.108], [7.604, 8.158, 12.527], [7.552, -0.175, 11.094], [5.274, 6.962, 12.633], [8.874, 3.632, 6.339], [10.361, 4.846, 8.514], [7.625, 1.461, 19.66], [3.841, 4.795, 5.817], [1.033, 4.197, 7.6], [7.846, 0.888, 6.928], [7.166, 0.991, 9.979], [4.646, 9.978, 9.949], [4.77, 3.497, 5.418], [4.368, 6.351, 15.66], [10.576, 0.98, 10.388], [1.526, 10.084, 12.82], [8.081, 8.376, 6.913], [1.217, 0.791, 8.25], [8.529, 10.365, 13.592], [1.856, 8.238, 7.431], [5.296, 1.036, 17.737], [0.728, 10.33, 9.462], [8.982, 2.022, 6.632], [10.392, 9.069, 8.883], [4.165, 3.992, 9.89], [3.409, 6.273, 14.35], [8.799, 3.111, 14.259], [2.26, 1.358, 7.147], [3.602, 4.779, 7.416], [3.718, 9.927, 8.641], [7.354, 9.771, 12.593], [2.317, 4.683, 5.225], [7.612, 5.625, 12.893], [-0.157, 3.094, 14.882], [7.567, 8.204, 8.472], [1.594, 2.268, 5.999], [10.159, 4.002, 5.387], [4.715, 6.122, 5.495], [6.066, 3.047, 6.301], [5.452, 8.564, 9.951], [5.554, 0.808, 9.863], [0.318, 7.854, 7.906], [0.245, 6.421, 8.68], [1.724, 9.383, 10.333], [8.157, 9.908, 6.372], [7.408, 3.632, 17.349], [4.162, 3.597, 8.359], [0.292, 8.223, 15.787], [3.696, 6.58, 12.766], [7.372, 3.883, 5.777], [3.384, 2.216, 7.96], [7.768, 0.681, 8.513], [3.17, 9.232, 7.264], [5.41, 7.195, 6.505], [10.128, 4.229, 9.977], [6.841, 6.52, 10.493], [2.471, 9.349, 11.746], [5.585, 6.609, 8.02], [2.811, 0.039, 6.371], [3.881, 10.064, 11.376], [9.612, 7.793, 6.786], [8.996, 4.578, 7.661], [4.389, 8.449, 6.573], [5.712, 3.369, 7.873], [2.792, 7.846, 12.312], [4.28, -0.409, 22.836], [5.951, 10.066, 13.301], [5.752, -0.408, 21.451], [3.107, 9.945, 19.06], [2.987, 8.349, 23.208], [8.272, 6.59, 21.256], [5.752, 1.141, 15.981], [4.362, -0.294, 17.252], [0.75, 1.301, 17.651], [8.276, 3.091, 21.257], [1.734, 9.963, 17.569], [4.28, 3.092, 22.838], [6.864, 4.844, 21.742], [6.992, 8.429, 19.535], [5.736, 4.726, 17.66], [5.747, 6.593, 21.448], [0.181, 1.341, 23.259], [0.18, 8.343, 23.261], [3.345, 2.964, 19.136], [9.52, 5.114, 18.942], [8.307, 3.305, 19.107], [5.672, 5.341, 15.626], [1.836, 4.704, 19.575], [3.027, -0.407, 21.25], [5.428, 8.34, 23.264], [4.439, 1.072, 19.264], [9.532, 3.091, 22.839], [7.031, 4.856, 19.615], [1.614, 4.846, 21.736], [10.1, 2.732, 18.441], [7.768, 2.371, 10.445], [4.951, 2.706, 17.713], [1.617, 1.344, 21.735], [0.496, 6.595, 21.446], [8.995, 7.481, 17.39], [6.867, 1.342, 21.744], [1.806, 8.326, 19.592], [9.754, -0.106, 17.934], [5.151, 9.87, 15.069], [8.218, 6.688, 19.101], [5.752, 3.093, 21.451], [6.513, 6.609, 17.847], [1.616, 8.344, 21.734], [0.501, -0.407, 21.445], [0.179, 4.843, 23.261], [5.425, 4.843, 23.264], [9.558, 8.327, 19.596], [0.614, 4.573, 17.883], [9.53, 6.592, 22.838], [8.278, -0.414, 21.258], [6.578, -0.035, 18.097], [6.855, 9.079, 15.932], [4.21, 8.167, 18.87], [8.26, 10.079, 19.216], [3.025, 3.094, 21.254], [9.535, -0.41, 22.837], [8.238, 4.844, 23.212], [8.241, 1.344, 23.213], [0.292, 8.375, 17.967], [2.985, 4.848, 23.207], [1.267, 6.531, 17.822], [4.635, 7.976, 15.843], [6.866, 8.342, 21.741], [3.02, 6.602, 21.252], [0.5, 3.094, 21.446], [2.988, 1.345, 23.207], [4.277, 6.594, 22.836], [5.429, 1.342, 23.264], [2.997, 6.461, 19.009], [1.865, 1.273, 19.523], [8.238, 8.342, 23.214], [5.841, 8.497, 17.701], [3.761, 5.877, 17.135], [-0.197, 4.455, 15.892], [9.896, 0.612, 12.227], [7.296, 2.156, 15.232], [2.471, 1.783, 13.684], [4.341, 4.763, 19.234], [2.872, 2.696, 11.692], [7.538, 3.832, 11.76], [3.334, 0.187, 14.686], [8.443, 5.511, 14.971], [0.857, 3.208, 13.643], [2.048, 3.032, 17.55], [1.136, 3.38, 10.913], [8.756, 8.526, 15.28], [1.762, 9.295, 14.918], [3.322, 5.291, 11.899]]}, "run_times": ["melt and quench of 2 cells with the learned potential PET-MAD, 64 runs (160 atoms): 2,447 to 7,797 s each on 4 vCPUs (AMD EPYC, Intel Xeon).", "r²SCAN relaxation, 121 runs (160 atoms): 114 to 1,939 s each on 16 vCPUs (AMD EPYC, Intel Xeon).", "HSE06 single point, 3 runs (160 atoms): 553 to 1,151 s each on 16 vCPUs (AMD EPYC, Intel Xeon)."]}